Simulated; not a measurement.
{"formula": "GaSb", "space_group": "F-43m", "property": "point defect", "of": {"defect": "Zn on Ga's site"}, "method": {"name": "r²SCAN+rVV10 supercell at one k-point, searched from several starting structures in PBEsol, corrected for its size, and set against HSE06's band edges, with the energies of the states that are stable or nearly so from a larger supercell of 128 atoms", "program": "VASP 6.6.1, with our DFT code for the band edges and the permittivity, and pydefect 0.10.1 for the correction", "known_error": "Twenty-four acceptors' levels were 0.26 eV from measured ones on average, and mostly too deep; formation energies were 0.5 eV off for Schottky and Frenkel pairs, nearly all in halides, and a like calculation of neutral oxygen vacancies was 0.8 eV off; those tests had no larger supercell, with which 21 acceptors' error fell from 0.22 to 0.16 eV."}, "notes": ["Only the nearest neighbours are listed, so longer bonds may be left out.", "The remaining notes are on the crystal's structure and ground state.", "Without spin–orbit coupling, a narrow gap in r²SCAN+rVV10 of a compound of Sb, Te, Hg or Tl can be too wide as well as too narrow.", "With spin–orbit coupling a gap in r²SCAN+rVV10 is usually too narrow, so it needn't be nearer the real one than the gap without."], "values": {"host_band_gap_eV": 0.87, "stable_charges": [0, -1], "transition_levels": [{"charges": "0/-1", "above_valence_band_eV": 0.02, "below_conduction_band_eV": 0.86, "kind": "shallow acceptor"}], "formation_energy_with_fermi_level_at_valence_band_top_eV": {"0": 0.22, "-1": 0.23}, "formation_energy_with_fermi_level_in_mid_gap_eV": -0.2, "growth_for_these_energies": {"favours_the_defect": "most", "chemical_potentials_from_elements_at_0_K_eV": {"Zn": -0.05, "Ga": -0.35}, "in_equilibrium_with": ["solid ZnSb from the Materials Project"]}}, "measured": ["Measured on GaSb (zincblende, F-43m): defect level above the valence band 0.037 eV (for Zn, acceptor, approximate).", "Measured on GaSb (F-43m): defect level above the valence band 0.037 eV (for Zn, acceptor)."], "structure": {"cell": {"a": 6.104}, "sites": [["Ga", "4a", 0, 0, 0], ["Sb", "4c", 0.25, 0.25, 0.25]], "relaxed_in": "r²SCAN+rVV10", "starting_structure": "a calculated one from the Materials Project"}, "ground_state": {"method": "r²SCAN+rVV10", "program": "our DFT code", "energy_above_hull_meV_per_atom": 0, "magnetic_order": "none"}, "notes_on_the_results": {"notes": ["Charges from +1 to −1 were calculated, in a supercell of 54 atoms whose images lie 12.9 Å apart. There, at one mean-value k-point, away from Γ, VASP relaxed six defect structures with PBEsol, and then, with r²SCAN+rVV10, the best at each charge that the defect held. A relaxation stops, often at its first step in the second functional, once it is predicted to gain under 4 meV more in the first or 8 meV in the second, and that gain is counted. One that runs out of steps may have up to 50 meV left. The size correction (after Kumagai and Oba) uses a static permittivity of 16.2. Across a direct gap of only 0.52 eV that permittivity may be too large, and so the correction too small.", "Aligned by the mean electrostatic potential, HSE06's valence-band top lies 0.14 eV below r²SCAN+rVV10's, and its conduction-band bottom 0.23 eV above r²SCAN+rVV10's, whose gap is 0.50 eV with the supercell's settings. These values leave out spin–orbit coupling, which narrows the ground state's gap by 0.22 eV. Unless it is said below, a deep level stays put while those edges move, so its depth changes by that edge's shift.", "With r²SCAN+rVV10, VASP also relaxed the states that are stable or nearly so in a larger supercell, of 128 atoms whose images lie 17.3 Å apart, and corrected them likewise. That changed their energies by 0.00 eV at −1. The results include those changes, while the structures and any other state's energy are the first cell's. Counting from the valence-band top, the first cell alone gave (0/−1) shallow, about 0.016 eV from the valence-band top by a hydrogen-like model.", "The level (0/−1) is shallow: no deeper state of its hole was found by a search that began in PBEsol, and a hydrogen-like model with a calculated band mass of 0.31 free-electron masses binds it by roughly 0.016 eV.", "At a charge of −1, it has 4 Sb at 2.59 Å, where Ga had 4 Sb at 2.64 Å.", "With the Fermi level less than 0.64 eV below the conduction-band bottom its energy is below zero, so it would form until it had pushed the Fermi level back."]}, "run_times": {"this_property": ["Our DFT code, r²SCAN single point, 2 runs (2 atoms): 3 s (6×6×6 k-mesh) and 4 s (9×9×9 k-mesh) on 4 vCPUs (AMD EPYC).", "Our DFT code, r²SCAN single point with band energies, 3 runs (2 atoms, 7×7×7 k-mesh): from 3 s (bands at 9 k-points) to 5 s (bands at 83 k-points) on 4 vCPUs (AMD EPYC), summing to 12 s.", "Our DFT code, HSE06 single point with band energies (2 atoms, 7×7×7 k-mesh, bands at 3 k-points): 19 s on 16 vCPUs (AMD EPYC).", "Our DFT code, r²SCAN DFPT Γ-point phonons, permittivity and Born charges with their ground state (2 atoms, 9×9×9 k-mesh, 9×9×9 k-mesh for the density and further k-points of its own for the field's response): 13 s on 4 vCPUs (AMD EPYC).", "pydefect, finite-size charge corrections, 6 runs: 2 s each on 4 vCPUs (AMD EPYC), summing to 12 s.", "Its runs, timed or not, include those on the perfect crystal, and any on an element, but not those behind its hull of competing phases."]}}